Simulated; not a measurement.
{"property": "core-level binding energies and their shifts (XPS)", "surface": "bare Rh(111)", "species": "TiI4 (titanium tetraiodide), after a reaction on the surface. It is split into I3Ti (bonded to the surface's Rh) and I (bonded to the surface's Rh). Within the adsorbate 1 I–Ti bond opened.", "structure_from": "r²SCAN+rVV10 in our DFT code relaxed it, after a search with a learned potential. That search was for the whole adsorbate and met this product on the way, so other products may lie lower, and the barrier to it wasn't calculated. In that functional it lies at -6.16 eV from the clean slab and the free adsorbate.", "series": ["Core levels of the products of the adsorption of compounds of Ti on bare Rh(111), changing the ligands", "Core levels of the products of the adsorption of TiI4 on the close-packed faces of bare metals, changing the metal"], "slab": "The slab was cut from the bulk crystal, with 4 atomic layers. The lowest 2 are held at the bulk's places. Here its cell has 64 Rh, Ti and 4 I in all, on 0.99 nm², which makes 1.01 of the added species per nm².", "definition": "A binding energy is the energy that takes one electron out of that atom's core shell, with the other electrons relaxed and the nuclei held, as in the main line of an X-ray photoelectron spectrum (XPS). It counts from the Fermi level. For a shift from a gas, the clean face's work function is added. A shift is this line less the other, so that a positive one is a higher binding energy. Its initial-state part is the change in the depth of the shell's Kohn–Sham level without a hole, and its final-state part is the rest, which is negative where the hole is better screened. Satellites, multiplets and vibrations are left out.", "method": "Plane-wave PAW DFT in VASP 6.6.1, in r²SCAN, RPBE and PBEsol, all on that one structure, with a cutoff of 450 eV, real-space projectors, Gaussian smearing of 0.15 eV, a Γ-centred 3×3 mesh, and the Coulomb kernel cut off across the vacuum. The PAW files are Rh, Ti_sv and I. Each energy is the difference of two self-consistent total energies, with and without the hole (ΔSCF). The hole is spherical and has no spin, and the rest of the core is frozen. The runs have no spin. The electron goes to the Fermi level. Our own classical correction, for a charge and its mirror image with the calculated dipole, takes out the repulsion of the hole's periodic images. Charges are Bader's, from critic2, and count the hole's own. They're only a rough guide to a shift, since a hole makes its atom's basin swell, and the border between two atoms of one element moves easily. So a species' gain of Bader electrons overstates what the hole draws from the slab, most of all where its atom is bonded to the surface. A bond here is a distance within about 0.4 Å of the sum of two covalent radii.", "scale": "The calculation gives only differences, so each functional is made to match one measured line of each element, which no shift depends on: Ti 2p3/2 at 453.8 eV from the Fermi level in titanium (as given by the X-Ray Data Booklet); I 3d5/2 at 627.56 eV in HI gas (as given by Beach, 1985); Rh 3d5/2 at 307.2 eV from the Fermi level in rhodium (as given by the X-Ray Data Booklet).", "known_errors": "Our lab check was on faces of metals, clean and with atoms or small molecules. r²SCAN missed 19 measured shifts of the substrate's own top atoms by 0.07 eV on average, or 20% of their mean size (RPBE by 0.06 eV and PBEsol by 0.06 eV), and by 0.1 at most, and had the right sign in 15 of the 15 of 0.2 eV or more. It missed 34 binding energies by 0.20 eV on average, or 0.05% (RPBE by 0.26 eV and PBEsol by 0.27 eV), and by 0.7 at most. In a change of those from one species or surface to another it missed by 0.29 eV, or 23% of the changes' mean size. That met our own marks. It had no case like this one, with such a species on this sort of substrate, so these values' errors may be larger. A transition metal's own line in a compound is less sure: r²SCAN missed 6 measured shifts of Ti, Cr, Fe and Co between gases by 0.45 eV on average, or 18% (HSE06 by 0.30 eV). The scale of Ti is set in a metallic crystal, and carries over to other materials less well. On such scales r²SCAN's binding energies of gases were off from measurements by -0.1 to +0.1 eV for Sn, -1.2 to -0.3 eV for Ti, -1.1 to -0.3 eV for Cr, +0.3 to +0.4 eV for Fe and +0.2 to +0.9 eV for Co (at most 0.3%), and no other element was tested. A distance between such a line and another element's has that error too, and shifts between like compounds should be surer. On the molecules by which we chose the PAW files, r²SCAN's shifts differed on average from those of all-electron PySCF, whose whole core relaxes, by 0.09 eV for Ti (3%; 3 molecules; 0.10 eV in the final-state part alone) and 0.05 eV for I (1%; 3 molecules; 0.32 eV in the final-state part alone). No all-electron calculation has tested the frozen core of Rh. In tests on Al, Cu or Ru, a line moved by 0.02 eV on average and 0.07 at most with the holes twice as far apart, at the same coverage (6 holes, in PBEsol); by 0.01 eV on average and 0.02 at most with a finer k-mesh (6 holes, in PBEsol); by 0.04 eV on average and 0.14 at most with a cutoff of 600 eV and exact projectors (6 holes, in r²SCAN). At the top of a tall species the holes' distance moved one by 0.11 eV. No thicker slab of a metal was tested. No shift of a surface species from a free molecule was checked against measurements, and such a one also has the error of the face's vacuum level. The lines are for this coverage, and include the field of the species in the other cells. In three PBEsol tests outside metals, a quarter of the coverage moved a line by 0.14 to 0.37 eV, or 14 to 27% of the species' change to the vacuum level. A line also depends on its structure: bonds 0.02 Å shorter moved one molecule's Hf 4f by 0.22 eV.", "substrate": {"about": "Its own lines are of a hole in a supercell of 64 atoms of the bulk crystal, at the slab's calculated lattice. The scales' crystals have lattices of their own, so even a pure metal's line can differ a little from the one that sets its scale.", "binding_energy_eV": {"Rh 3d5/2": {"r²SCAN": 307.22, "RPBE": 307.22, "PBEsol": 307.22}}, "clean_face's_work_function_eV": {"r²SCAN": 5.14, "RPBE": 4.97, "PBEsol": 5.29}, "work_function_with_the_species_in_r²SCAN_eV": 4.3}, "lines": [{"line": "Ti 2p3/2", "atom": "Ti1", "which_is": "Ti in I3Ti, bonded to 3 I, and to 4 Rh of the surface", "atoms_like_it_with_itself": 1, "bond_lengths_ang": {"I": [2.75, 2.86, 3.01], "surface Rh": [2.22, 2.32, 2.82, 3.03]}, "height_over_the_clean_face's_outermost_heavy_atom_ang": 1.8, "doubt": "So cases with and without spin compare poorly.", "binding_energy_eV": {"RPBE": 454.37, "PBEsol": 454.36}, "shifts": [{"from": "free TiI4's Ti bonded to 4 I", "eV": {"RPBE": -3.43, "PBEsol": -3.17}, "initial-state_part_in_r²SCAN_eV": -1.12, "final-state_part_in_r²SCAN_eV": -2.46}], "in_r²SCAN": {"bader_charge_without_and_with_the_hole_e": [1.41, 1.07], "species'_gain_of_bader_electrons_with_the_hole": 1.22, "correction_for_the_hole's_images_already_included_eV": 0.0}}, {"line": "I 3d5/2", "atom": "I2", "which_is": "I, bonded to 3 Rh of the surface", "atoms_like_it_with_itself": 1, "bond_lengths_ang": {"surface Rh": [2.64, 2.67, 2.69]}, "height_over_the_clean_face's_outermost_heavy_atom_ang": 2.2, "binding_energy_eV": {"r²SCAN": 619.7, "RPBE": 619.76, "PBEsol": 619.77}, "shifts": [{"from": "free TiI4's I bonded to Ti", "eV": {"r²SCAN": -1.32, "RPBE": -1.35, "PBEsol": -1.11}, "initial-state_part_in_r²SCAN_eV": 1.26, "final-state_part_in_r²SCAN_eV": -2.58}], "in_r²SCAN": {"bader_charge_without_and_with_the_hole_e": [-0.08, 0.1], "species'_gain_of_bader_electrons_with_the_hole": 0.88, "correction_for_the_hole's_images_already_included_eV": 0.0}}, {"line": "I 3d5/2", "atom": "I3", "which_is": "I in I3Ti, bonded to Ti, and to 3 Rh of the surface", "atoms_like_it_with_itself": 2, "bond_lengths_ang": {"Ti": [3.01], "surface Rh": [2.68, 2.78, 2.88]}, "height_over_the_clean_face's_outermost_heavy_atom_ang": 2.3, "binding_energy_eV": {"r²SCAN": 619.82, "RPBE": 619.87, "PBEsol": 619.87}, "shifts": [{"from": "free TiI4's I bonded to Ti", "eV": {"r²SCAN": -1.19, "RPBE": -1.24, "PBEsol": -1.02}, "initial-state_part_in_r²SCAN_eV": 1.33, "final-state_part_in_r²SCAN_eV": -2.52}], "in_r²SCAN": {"bader_charge_without_and_with_the_hole_e": [-0.24, 0.02], "species'_gain_of_bader_electrons_with_the_hole": 0.84, "correction_for_the_hole's_images_already_included_eV": 0.0}}, {"line": "I 3d5/2", "atom": "I4", "which_is": "I in I3Ti, bonded to Ti, and to Rh of the surface", "atoms_like_it_with_itself": 1, "bond_lengths_ang": {"Ti": [2.75], "surface Rh": [2.7]}, "height_over_the_clean_face's_outermost_heavy_atom_ang": 2.8, "binding_energy_eV": {"r²SCAN": 619.5, "RPBE": 619.54, "PBEsol": 619.52}, "shifts": [{"from": "free TiI4's I bonded to Ti", "eV": {"r²SCAN": -1.52, "RPBE": -1.57, "PBEsol": -1.37}, "initial-state_part_in_r²SCAN_eV": 0.59, "final-state_part_in_r²SCAN_eV": -2.11}], "in_r²SCAN": {"bader_charge_without_and_with_the_hole_e": [-0.41, 0.0], "species'_gain_of_bader_electrons_with_the_hole": 0.77, "correction_for_the_hole's_images_already_included_eV": -0.01}}, {"line": "Rh 3d5/2", "atom": "Rh5", "which_is": "surface Rh bonded to 9 Rh, and to I and Ti of the species", "atoms_like_it_with_itself": 3, "bond_lengths_ang": {"Rh": "2.64 to 2.75", "species I": [2.7], "species Ti": [3.03]}, "height_over_the_clean_face's_outermost_heavy_atom_ang": 0.1, "binding_energy_eV": {"r²SCAN": 306.95, "RPBE": 306.94, "PBEsol": 306.94}, "shifts": [{"from": "the substrate's own line", "eV": {"r²SCAN": -0.27, "RPBE": -0.28, "PBEsol": -0.27}, "initial-state_part_in_r²SCAN_eV": -0.39, "final-state_part_in_r²SCAN_eV": 0.12}], "in_r²SCAN": {"bader_charge_without_and_with_the_hole_e": [-0.05, -0.15], "range_of_the_like_atoms'_initial-state_shifts_from_this_one_eV": [-0.14, 0.02], "correction_for_the_hole's_images_already_included_eV": 0.0}}, {"line": "Rh 3d5/2", "atom": "Rh6", "which_is": "surface Rh bonded to 9 Rh, and to I of the species", "atoms_like_it_with_itself": 7, "bond_lengths_ang": {"Rh": "2.64 to 2.73", "species I": [2.67]}, "height_over_the_clean_face's_outermost_heavy_atom_ang": 0.0, "binding_energy_eV": {"r²SCAN": 306.87, "RPBE": 306.87, "PBEsol": 306.87}, "shifts": [{"from": "the substrate's own line", "eV": {"r²SCAN": -0.35, "RPBE": -0.35, "PBEsol": -0.35}, "initial-state_part_in_r²SCAN_eV": -0.46, "final-state_part_in_r²SCAN_eV": 0.11}], "in_r²SCAN": {"bader_charge_without_and_with_the_hole_e": [-0.03, -0.14], "range_of_the_like_atoms'_initial-state_shifts_from_this_one_eV": [-0.07, 0.06], "correction_for_the_hole's_images_already_included_eV": 0.0}}, {"line": "Rh 3d5/2", "atom": "Rh7", "which_is": "surface Rh bonded to 9 Rh, and to Ti of the species", "atoms_like_it_with_itself": 1, "bond_lengths_ang": {"Rh": "2.64 to 2.78", "species Ti": [2.22]}, "height_over_the_clean_face's_outermost_heavy_atom_ang": 0.1, "binding_energy_eV": {"r²SCAN": 307.11, "RPBE": 307.1, "PBEsol": 307.07}, "shifts": [{"from": "the substrate's own line", "eV": {"r²SCAN": -0.11, "RPBE": -0.12, "PBEsol": -0.14}, "initial-state_part_in_r²SCAN_eV": -0.47, "final-state_part_in_r²SCAN_eV": 0.36}], "in_r²SCAN": {"bader_charge_without_and_with_the_hole_e": [-0.26, -0.31], "correction_for_the_hole's_images_already_included_eV": 0.0}}], "agreement_of_the_functionals": {"shifts_whose_sign_they_agree_on": 7, "shifts_whose_sign_they_disagree_on": 0, "their_mean_span": "0.16 eV, or 13% of the shifts' mean size"}, "clean_face's_top_atoms'_binding_energies_in_r²SCAN_eV": ["Rh bonded to 9 Rh, 0.0 Å deep: 306.79", "Rh bonded to 12 Rh, 2.2 Å deep: 307.41"], "structure": {"about": "In Å, with z along the outward normal. The atoms with lines are numbered, and the rest of the species and the slab's nearest atoms follow.", "cell_ang": [[10.714, 0.0, 0.0], [-5.357, 9.279, 0.0], [0.0, 0.0, 20.0]], "atoms": ["Ti1 0.00 0.00 0.00", "I2 3.50 -2.63 0.37", "I3 -2.14 2.05 0.51", "I4 2.14 1.40 0.99", "Rh5 2.14 1.31 -1.71", "Rh6 2.09 -3.37 -1.77", "Rh7 0.81 -1.06 -1.77", "I -1.49 -2.38 0.56", "Rh -0.57 1.35 -1.80", "Rh 4.82 -3.37 -1.79", "Rh 3.45 3.59 -1.85", "Rh 4.79 1.29 -1.84", "Rh 3.47 -1.02 -1.78", "Rh 2.12 -4.90 -3.96", "Rh 2.11 -0.26 -3.97", "Rh -0.57 -3.39 -1.77", "Rh 0.74 -5.67 -1.84", "Rh -1.90 3.59 -1.79", "Rh 0.80 3.63 -1.84", "Rh -3.29 1.29 -1.79", "Rh 0.77 -2.60 -3.98", "Rh 3.44 -2.58 -3.98", "Rh -1.96 -1.04 -1.74", "Rh 3.44 2.05 -3.97", "Rh -0.56 -0.27 -3.99", "Rh 0.77 2.04 -3.97", "Rh -3.26 -3.37 -1.83"]}, "run_times": ["the ground state of a slab in VASP, in PBEsol and then RPBE and then r²SCAN (69 atoms): 1,826 s on 16 vCPUs (AMD EPYC).", "a core hole of a slab in VASP, in PBEsol and then RPBE and then r²SCAN, 7 runs (69 atoms): 1,602 to 2,576 s each on 16 vCPUs (AMD EPYC, Intel Xeon)."]}